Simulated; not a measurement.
{"formula": "BaICl", "space_group": "Pnma", "property": "refractive index and optical absorption", "method": {"name": "r²SCAN+rVV10 by independent particles, moved to HSE06's gap, without excitons, local fields, phonons or spin–orbit coupling", "program": "dft", "known_error": "In our tests on 54 crystals with direct gaps over 1.2 eV, it missed the refractive index measured below the gap by 3% on average, while Abbe numbers were about a quarter too high, and absorption near the edge was often only half the measured."}, "notes": ["If p, d or f levels of I form a band edge, spin–orbit coupling mixes them, which can brighten a weak or forbidden transition, though not one that parity forbids, and can shrink the spread between polarisations.", "The onsets rest on HSE06's gap, which is too narrow in such halides, and leave out excitons, which lower a real edge and so take back part of that error. In our tests on five, that gap lay from 1.5 eV under the measured edge of absorption to 0.3 above it.", "The remaining notes are on the crystal's structure and ground state.", "The gap of a halide in r²SCAN+rVV10 is typically 25 to 35% too narrow, by our tests.", "With spin–orbit coupling a gap in r²SCAN+rVV10 is usually too narrow, so it needn't be nearer the real one than the gap without."], "caution": "Some of these results are doubtful; see the notes after them.", "values": {"refractive_index_at_long_wavelengths": 1.95, "electronic_permittivity": 3.79, "refractive_index_at_589_nm": 1.99, "refractive_index_at_589_nm_by_polarisation": {"along a": 1.99, "along b": 2.0, "along c": 1.98}, "birefringence_at_long_wavelengths": 0.022, "birefringence_at_589_nm": 0.024, "abbe_number": 30, "onset_of_direct_absorption_at_1_per_μm_eV": 5.28, "onset_above_band_gap_eV": 0.64, "onset_of_direct_absorption_at_10_per_μm_eV": 5.86, "direct_absorption_at_589_nm_per_μm": 0, "efficiency_of_an_ideal_solar_cell_0.5_μm_thick_by_direct_absorption_percent": 0.0}, "structure": {"cell": {"a": 8.538, "b": 4.984, "c": 9.67}, "sites": [["Ba", "4c", 0.2185, 0.25, 0.1201], ["I", "4c", 0.4763, 0.25, 0.8284], ["Cl", "4c", 0.3548, 0.25, 0.4326]], "relaxed_in": "r²SCAN+rVV10", "starting_structure": "a guess, made by putting other elements into another crystal's structure, and relaxing or resizing it with learned potentials"}, "ground_state": {"method": "r²SCAN+rVV10", "program": "dft", "energy_above_hull_meV_per_atom": 0, "magnetic_order": "none"}, "notes_on_the_results": {"notes": ["Every transition is moved up by 0.59 eV, which makes the least direct gap 4.65 eV, as in HSE06. That is also its band gap.", "The transition across r²SCAN+rVV10's least direct gap, at Γ, is forbidden or nearly so: its Kane energy 2|p|²/m is under 0.01 eV. The first transition at that point whose mean Kane energy is 1 eV or more lies 0.97 eV higher.", "Direct absorption that is under 1 per μm, but can still matter in a thick piece, begins at the least direct gap of 4.65 eV.", "Some polarisation reaches 1 per μm at 5.21 eV, and at 5.52 eV all of them do, a spread of 0.31 eV. By axis, it is first reached at 5.21 eV along a, 5.47 eV along b and 5.52 eV along c.", "Up to 12 eV, the mean ε₂, smoothed by 0.1 eV, has a peak of 8.5 at 6.9 eV.", "Spin–orbit coupling, which is left out, narrows the least direct gap by 0.25 eV, and may move the onsets by as much."]}, "run_times": {"this_property": ["HSE06 single point with band energies (12 atoms, 16 k-points, bands at 4 k-points): 12 s on 16 vCPUs (AMD EPYC).", "r²SCAN+rVV10 single point with independent-particle optics (12 atoms, 54 k-points, 159 bands, k·p interpolation between the k-points): 86 s on 4 vCPUs (AMD EPYC).", "r²SCAN+rVV10 single point with independent-particle optics (12 atoms, 54 k-points, 1 k-point for the optics, 54 empty bands): 47 s on 4 vCPUs (Intel Xeon).", "Together these used 12 vCPU-minutes."]}}